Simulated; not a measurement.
{"formula": "LiTaO3", "space_group": "R-3", "property": "band gap", "method": {"name": "HSE06, without phonons or spin–orbit coupling, but for the values that name the coupling", "program": "dft"}, "notes": ["HSE06's band edges were sought on its k-mesh, at points where the ground state's bands lie at or near their edges, and where its own levels pointed to a narrower gap. So a place that symmetry doesn't fix is usually taken from those bands, and is only rough.", "The change that spin–orbit coupling makes to the gap is from HSE06 made self-consistent with it.", "Coordinates of k are in the reciprocal axes of the conventional cell."], "structure": {"cell": {"a": 5.213, "c": 14.243}, "sites": [["Li", "6c", 0, 0, 0.1414], ["Ta", "6c", 0, 0, 0.3522], ["O", "18f", 0.0162, 0.3794, 0.9226]], "relaxed_in": "r²SCAN", "starting_structure": "a calculated one from the Open Quantum Materials Database"}, "values": {"band_gap_eV": 6.1, "gap_type": "indirect", "valence_top_at": "near k = (0.5, −0.49, 0.42)", "conduction_bottom_at": "near k = (0.23, 0.3, 0.35)", "least_direct_gap_eV": 6.13, "least_direct_gap_at": "near k = (0.49, −0.48, 0.29)", "band_gap_with_spin_orbit_eV": 6.08, "least_direct_gap_with_spin_orbit_eV": 6.12}, "measured": ["Measured on LiTaO3 (R3c): band gap 4.8 eV (powder, UV-vis diffuse reflectance).", "Measured on LiTaO3 (R3c): band gap 4.64 eV (optical absorption edge).", "Measured on LiTaO3 (R3c): band gap 4.7 eV.", "Measured on LiTaO3 (R3c): smallest direct gap 4.9 eV (298 K)."], "ground_state": {"method": "r²SCAN", "program": "dft", "energy_above_hull_meV_per_atom": 53, "band_gap_eV": 5.0, "band_gap_with_spin_orbit_eV": 4.98, "magnetic_order": "none"}, "notes_on_the_results": {"notes": ["The remaining notes are on the crystal's structure and ground state.", "The crystal lies 53 meV per atom above another structure of this formula, a measured one (COD 2101846) in space group R3c."], "on_the_method": {"known_error": "In our tests on 35 oxides of early transition metals to which it gave over 4 eV, HSE06's gap was always wider than the measured one, mostly an edge of absorption, by 1.0 eV on average."}}, "run_times": {"this_property": ["HSE06 single point with band energies, 2 runs (10 atoms, bands at 3 k-points): 10 s (50 k-points) and 11 s (4×4×4 k-mesh) on 16 vCPUs (AMD EPYC).", "HSE06+SOC single point with band energies (10 atoms, 50 k-points, bands at 3 k-points): 49 s on 16 vCPUs (AMD EPYC).", "Together these used 19 vCPU-minutes."]}}